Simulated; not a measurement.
{"formula": "Tl3S5", "space_group": "P-1", "property": "relaxed structure and formation energy", "method": {"name": "r²SCAN+rVV10", "program": "our DFT code", "known_error": "On compounds with a large volume per atom in our tests, it missed measured formation enthalpies by 0.06 eV per atom and volumes by 1.7% on average. Its competing phases and elements may have used any of our builds. Put on one zero, their energies agreed within 0.13 meV per atom in nine of ten, but about one magnetic run in fifty ended in another state."}, "notes": ["DFT took every step of the relaxation. No distortion of lower symmetry was looked for, except any that an order of spins or orbitals brings, so the crystal may be unstable against one.", "The values with spin–orbit coupling rest on a further run, with no atom moved. All the others leave it out. In our tests on six compounds, our DFT code and VASP differed by 0.01 eV per atom on average in the coupling's effect on the formation energy.", "The hull is built from a list of measured and predicted phases of these elements, in the same method. Most of those were relaxed by a learned potential and then loosely by DFT, which in a few left the potential's cell as it was.", "Without spin–orbit coupling, which lowers free atoms of Tl, Pb, Bi and Po, the cohesive energy is too high.", "A label such as Tl1 counts that element's sites, in the structure's order.", "The formation energy is relative to hcp Tl and orthorhombic S₈.", "Our list of phases has no other structure of this formula, so none was compared.", "Without spin–orbit coupling, a narrow gap in r²SCAN+rVV10 of a compound of Sb, Te, Hg or Tl can be too wide as well as too narrow."], "caution": "Some of these results are doubtful; see the notes after them.", "values": {"formation_energy_eV_per_atom": -0.21, "energy_above_hull_meV_per_atom": 44, "cohesive_energy_eV_per_atom": 3.02, "band_gap_eV": 0.71, "gap_is_direct": false, "least_direct_gap_eV": 1.21, "density_g_per_cm3": 6.09, "volume_Å3_per_atom": 26.36, "magnetic_order": "none", "formation_energy_with_spin_orbit_eV_per_atom": -0.155, "band_gap_with_spin_orbit_eV": 0.62, "least_direct_gap_with_spin_orbit_eV": 1.1, "dimensions_of_bonding": 3, "is_polar": false, "nearest_neighbours_Å": {"S–S": 2.05, "Tl–S": 3.01}, "neighbours": {"Tl1": "9 S at 3.04 to 3.72 Å and 2 Tl at 3.71 and 3.73 Å [1 more S at 4.04 Å]", "Tl2": "9 S at 3.16 to 3.64 Å [1 more S at 3.85 Å]", "Tl3": "8 S at 3.01 to 3.57 Å and 1 Tl at 3.71 Å [1 more S at 3.93 Å]", "S1 and S2": "1 S at 2.07 to 2.09 Å and 5 Tl at 3.01 to 3.57 Å", "S3": "2 S at 2.07 and 2.09 Å (111° apart) and 3 Tl (1 at 3.18, 1 at 3.26 and 1 at 3.27 Å)", "S4": "1 S at 2.05 Å and 6 Tl at 3.05 to 3.64 Å", "S5": "2 S at 2.05 and 2.16 Å (98° apart) and 5 Tl at 3.33 to 3.56 Å"}, "lowest_mixture_of_other_formulas": [{"formula": "Tl2S5", "space_group": "P2_12_12_1", "share_of_atoms": 0.583, "formation_energy_eV_per_atom": -0.2, "structure_is_from": "the Materials Project"}, {"formula": "TlS", "space_group": "I4/mcm", "share_of_atoms": 0.417, "formation_energy_eV_per_atom": -0.329, "structure_is_from": "the Materials Project"}], "energy_above_that_mixture_meV_per_atom": 44}, "structure": {"cell": {"a": 6.206, "b": 7.258, "c": 10.091, "alpha": 84.3, "beta": 80.07, "gamma": 70.59}, "sites": [["Tl", "2i", 0.0505, 0.2334, 0.4329], ["Tl", "2i", 0.2492, 0.7143, 0.9159], ["Tl", "2i", 0.3065, 0.1956, 0.7446], ["S", "2i", 0.1718, 0.4269, 0.1624], ["S", "2i", 0.2021, 0.9459, 0.1987], ["S", "2i", 0.2962, 0.1605, 0.0715], ["S", "2i", 0.4391, 0.8312, 0.5649], ["S", "2i", 0.4667, 0.4673, 0.4049]], "relaxed_in": "r²SCAN+rVV10", "before_relaxation": {"source": "a calculated one from the Alexandria database", "space_group": "P-1", "cell": {"a": 6.204, "b": 7.45, "c": 10.89, "alpha": 87.14, "beta": 80.87, "gamma": 72.66}, "sites": [["Tl", "2i", 0.0531, 0.2528, 0.4108], ["Tl", "2i", 0.231, 0.705, 0.9355], ["Tl", "2i", 0.3254, 0.1682, 0.7375], ["S", "2i", 0.2005, 0.4231, 0.1554], ["S", "2i", 0.203, 0.9674, 0.1914], ["S", "2i", 0.2978, 0.1632, 0.0673], ["S", "2i", 0.4323, 0.8344, 0.546], ["S", "2i", 0.4822, 0.4493, 0.4125]]}}, "notes_on_the_results": {"notes": ["Through its 9 S, Tl1 shares faces with 3 Tl, edges with 10 Tl, and corners with 6 Tl. Through its 9 S, Tl2 shares faces with 4 Tl, edges with 8 Tl, and corners with 6 Tl. Through its 8 S, Tl3 shares faces with 3 Tl, edges with 9 Tl, and corners with 6 Tl.", "Started from a learned potential's guess instead, DFT relaxes the crystal into another form, which isn't clearly lower.", "No moments survive from a start with parallel spins.", "The band gap is indirect, from the zone-boundary point k = (0.5, 0.5, 0) to a point near k = (0.06, 0.1, 0.15). The least direct gap lies at a point near k = (0.44, 0.3, 0.11). Here k is in the reciprocal axes of the conventional cell."]}, "run_times": {"relaxation_and_ground_state": ["The learned potential PET-MAD, first guess at the structure, which DFT may not use (16 atoms): 13 s on 4 vCPUs (AMD EPYC).", "Our DFT code, r²SCAN+rVV10 single point, 3 runs (16 atoms): from 8 s (32 k-points) to 26 s (24 k-points, spin-polarised) on 4 vCPUs (Intel Xeon 6975P-C), summing to 46 s.", "Our DFT code, r²SCAN+rVV10 relaxation, 5 runs (16 atoms): from 8 s (90 k-points, 2 steps) to 38 s (48 k-points, 12 steps) on 16 vCPUs, summing to 88 s.", "Our DFT code, r²SCAN+rVV10 relaxation (16 atoms, 18 k-points, 9 steps): 17 s on 4 vCPUs (Intel Xeon 6975P-C).", "Our DFT code, r²SCAN+rVV10 relaxation (16 atoms, 48 k-points, 8 steps): 4 s on one H100 GPU.", "Our DFT code, r²SCAN+rVV10 single point with band energies, 2 runs (16 atoms, 60 k-points): 3 s (bands at 67 k-points) and 3 s (bands at 215 k-points) on one H100 GPU.", "Our DFT code, r²SCAN+rVV10 single point with band energies (16 atoms, 60 k-points, bands at 15 k-points): 6 s on 16 vCPUs (AMD EPYC).", "Our DFT code, r²SCAN+rVV10+SOC single point with band energies (16 atoms, 32 k-points, bands at 14 k-points): 54 s on 4 vCPUs (Intel Xeon 6975P-C).", "Together these used 34 vCPU-minutes and 11 s of an H100."]}}